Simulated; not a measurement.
{"formula": "ZnAu2F8", "space_group": "P2_1/c", "property": "point defect", "of": {"defect": "Zn on Au's site"}, "method": {"name": "HSE06 supercell at one k-point, with the atoms held where r²SCAN left them after a search in PBEsol, and corrected for its size", "program": "VASP 6.6.1, with our DFT code for the band gap and the permittivities, and pydefect 0.10.1 for the correction", "known_error": "This sort of defect wasn't checked systematically, but donors' levels deeper than 0.1 eV were 0.3 eV from measured ones on average, and anion vacancies' 0.5 eV; it binds localised holes less deeply than our study in r²SCAN, by up to 2 eV in the widest gaps."}, "notes": ["Charges from +1 to −1 were calculated, in a supercell of 88 atoms whose images lie 11.0 Å apart. There, at one mean-value k-point, away from Γ, VASP relaxed nine defect structures with PBEsol, and then, with r²SCAN, the best at each charge that the defect held. A relaxation stops, often at its first step in the second functional, once it is predicted to gain under 4 meV more in the first or 8 meV in the second, and that gain is counted. One that runs out of steps may have up to 50 meV left. The size correction (after Kumagai and Oba) uses a static permittivity of 4.1 to 6.7 by axis.", "Only the nearest neighbours are listed, so longer bonds may be left out.", "The remaining notes are on the crystal's structure and ground state.", "In our tests on compounds of Rh, Ir, Pd, Pt or Au with oxygen or a halogen, the gap in r²SCAN was typically 30 to 50% narrower than HSE06's, which may itself be too wide."], "caution": "Some of these results are doubtful; see the notes after them.", "values": {"host_band_gap_eV": 3.92, "stable_charges": [0, -1], "further_charges_may_be_stable": true, "transition_levels": [{"charges": "0/-1", "above_valence_band_eV": 1.49, "below_conduction_band_eV": 2.43}]}, "structure": {"cell": {"a": 5.517, "b": 5.509, "c": 10.777, "beta": 109.73}, "sites": [["Zn", "2a", 0, 0, 0], ["Au", "4e", 0.3673, 0.2057, 0.3367], ["F", "4e", 0.0674, 0.1004, 0.1914], ["F", "4e", 0.1657, 0.2052, 0.4561], ["F", "4e", 0.329, 0.6902, 0.5199], ["F", "4e", 0.4357, 0.7006, 0.2783]], "relaxed_in": "r²SCAN", "starting_structure": "a measured one from the Crystallography Open Database"}, "ground_state": {"method": "r²SCAN", "program": "our DFT code", "energy_above_hull_meV_per_atom": 0, "magnetic_order": "none"}, "notes_on_the_results": {"notes": ["VASP then ran HSE06 on three of the defect's structures and on the perfect cell, with the atoms held. Those are the states that were stable in r²SCAN or might become so, and the hybrid hasn't tested any other charge. The valence-band top is the perfect cell's highest level, moved by r²SCAN's step from its k-point to the true top, and the gap of 3.9 eV is HSE06's by our DFT code. These values leave out spin–orbit coupling, which narrows the ground state's gap by 0.09 eV.", "As the Fermi level rises through the gap, the defect's charge goes from 0 to −1. (0/−1) lies 1.49 eV above the valence-band top and 2.43 eV below the conduction-band bottom. No positive state was found to be stable in the gap (but no starting structure put a second hole into the first one's distortion).", "Counting from the valence-band top, the study from r²SCAN's energies, in the same gap, has (0/−1) at 2.29 eV. That study's energy at a charge of 0 isn't plain r²SCAN's, whose self-interaction tends to spread a carrier. The trapped hole's energy is taken from its orbital, as calculated in the same structure without that carrier.", "At a charge of −1, it has 4 F at 1.88 to 1.98 Å, where Au had 4 F at 1.90 to 1.96 Å. At a charge of 0, with one unpaired electron and 83% of the atoms' spin on three F and one Zn, it has 4 F at 1.82 to 1.88 Å, where Au had 4 F at 1.90 to 1.96 Å.", "With self-interaction taken out, the study in r²SCAN traps a hole 2.29 eV from the valence-band top, at a charge of 0. Methods can differ by half an eV or more on such a carrier, even on one structure.", "HSE06 often makes so wide a gap too narrow, by a few tenths of an eV or, in the widest, by over 2 eV, so levels may lie further from one edge or both than is given, and one just inside the true gap may be missed.", "The remaining notes are on the crystal's structure and ground state.", "Learned potentials relaxed some other structures of this formula and put them higher, and DFT didn't calculate them, so one may still be lower."]}, "run_times": {"this_property": ["Our DFT code, r²SCAN single point (22 atoms, 36 k-points): 16 s on 4 vCPUs (AMD EPYC).", "Our DFT code, HSE06 single point with band energies (22 atoms, 32 k-points, bands at 1 k-point): 2.0 min on 16 vCPUs (AMD EPYC).", "Our DFT code, r²SCAN single point with band energies (22 atoms, 72 k-points, bands at 4 k-points): 27 s on 4 vCPUs (AMD EPYC).", "Our DFT code, r²SCAN DFPT Γ-point phonons, permittivity and Born charges with their ground state (22 atoms, 48 k-points, further k-points of its own for the field's response): 1.8 min on 16 vCPUs (AMD EPYC).", "pydefect, finite-size charge corrections, 16 runs: 2 to 5 s each on 4 vCPUs, summing to 42 s.", "Its runs, timed or not, include those on the perfect crystal, and the semilocal search for the defect's structures."]}}